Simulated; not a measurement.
{"material": "amorphous Fe₈₆P₁₄", "nominal_atomic_percent": {"Fe": 86.0, "P": 14.0}, "how_its_cells_were_made": "The learned potential PET-OMat-S 1.0 cooled 4 melts of about 100 atoms (starting temperature 1500 to 1700 K) at 16 to 19 K/ps, with its pressure corrected to DFT's, to 45% of their starting temperature, and then to 300 K in a few ps. VASP, in r²SCAN at one k-point, with collinear spin from a ferromagnetic start, then relaxed each glass's atoms and volume at 0 K. So fast a quench leaves more disorder than a real glass has, and the composition may really crystallise or unmix.", "cell": "Number 4 of 4. One cell's values scatter about the glass's.", "atoms_in_the_cell": {"Fe": 86, "P": 14}, "structure": {"method": "A learned potential's quench, relaxed in r²SCAN by VASP.", "cubic_cell_side_angstrom": 10.62, "positions_angstrom": {"Fe": [[0.08, 10.01, 0.42], [9.28, 0.38, 2.43], [10.47, 6.16, 5.58], [2.87, 3.72, 6.94], [6.5, 2.21, 5.56], [7.15, 4.18, 4.0], [5.0, 7.59, 2.5], [9.08, 2.88, 2.07], [8.33, 4.94, 9.12], [7.77, 0.02, 4.47], [4.94, 5.06, 2.82], [7.01, 9.6, 2.15], [0.63, 1.91, 3.94], [1.56, 1.37, 6.79], [6.71, 8.48, 4.39], [8.86, 2.26, 4.5], [0.06, 5.0, 8.08], [9.76, 8.59, 9.11], [2.16, 7.5, 5.54], [7.16, 3.11, 8.09], [0.63, 3.73, 6.06], [4.35, 8.48, 5.58], [6.61, 4.94, 6.58], [2.93, 0.82, 3.02], [1.99, 6.05, 9.66], [6.6, 3.53, 1.61], [5.89, 8.27, 0.08], [4.19, 1.32, 5.87], [7.45, 9.12, 8.4], [6.14, 10.0, 6.25], [7.21, 6.85, 2.48], [9.78, 1.49, 10.56], [9.86, 0.18, 8.3], [0.37, 5.72, 1.66], [2.24, 10.24, 5.02], [6.56, 7.54, 6.63], [1.45, 3.09, 8.99], [8.7, 6.69, 7.61], [0.72, 9.83, 2.9], [4.01, 10.4, 9.78], [1.89, 4.92, 4.2], [8.78, 8.87, 6.31], [9.4, 8.13, 1.47], [4.5, 4.21, 5.15], [4.95, 2.56, 3.56], [10.18, 0.09, 5.09], [3.1, 1.92, 0.2], [6.41, 6.41, 8.71], [9.08, 8.63, 3.82], [8.37, 9.82, 0.04], [2.12, 4.14, 0.51], [8.13, 6.35, 5.09], [5.05, 1.23, 1.56], [8.03, 0.82, 6.79], [9.85, 4.45, 3.9], [0.99, 1.55, 1.44], [5.76, 6.29, 4.69], [1.49, 0.69, 9.32], [1.61, 8.9, 9.44], [10.22, 6.45, 9.99], [4.38, 6.0, 7.03], [5.08, 8.61, 8.28], [0.49, 7.35, 7.64], [2.91, 7.77, 7.84], [2.38, 10.2, 0.95], [5.64, 2.4, 9.99], [7.82, 1.11, 9.18], [5.89, 5.75, 0.55], [3.52, 1.84, 8.42], [7.96, 7.21, 10.33], [1.2, 7.91, 1.01], [8.81, 4.12, 6.34], [9.62, 2.77, 8.43], [2.87, 3.26, 2.64], [8.52, 5.21, 1.21], [0.91, 7.26, 3.39], [3.93, 4.19, 9.32], [10.36, 4.01, 10.55], [5.68, 0.84, 7.98], [2.84, 6.09, 1.84], [3.5, 8.02, 0.35], [0.96, 9.63, 7.18], [7.43, 1.27, 0.97], [2.87, 8.68, 3.07], [5.21, 0.0, 3.98], [3.35, 10.18, 7.39]], "P": [[5.07, 3.21, 7.29], [4.3, 6.55, 9.44], [4.48, 9.67, 1.78], [7.06, 1.77, 3.14], [2.65, 2.62, 4.84], [0.33, 8.62, 5.19], [0.66, 3.63, 2.29], [1.89, 5.7, 6.82], [6.22, 10.51, 10.14], [4.42, 3.73, 0.98], [10.0, 1.88, 6.41], [3.58, 6.59, 4.08], [8.09, 3.14, 10.42], [9.37, 6.47, 3.11]]}}, "density": {"method": "The volume that VASP's r²SCAN gave after the learned potential's quench.", "known_error": "Against 31 measured amorphous metals it was 3% high on average, and its root-mean-square error in a change was 9%.", "g_per_cm3": 7.26}}